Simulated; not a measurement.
{"formula": "CuRh2O4", "space_group": "I4_1/amd", "property": "magnetic ground state among collinear orders", "method": {"name": "r²SCAN", "program": "dft", "known_error": "On oxides and halides that come out as metals without a U in our tests, it told rightly whether a magnet has a net moment or is an antiferromagnet in 25 of 44, and gave moments to 32 of 38 that have no magnetic order."}, "notes": ["The moments are spins alone, and a site's is that within a sphere whose radius is about 0.4 of its atom's shortest bond.", "A real form can lie above another if it is made at high pressure or temperature. DFT can also misrank two forms, as r²SCAN puts rutile above anatase, and hcp Co above bcc.", "r²SCAN binds monovalent Cu in oxides too weakly against divalent Cu and the metal, by about 0.1 eV for each Cu atom in our test against measurement. So it makes Cu₂O unstable against CuO and Cu, though the real one is stable.", "Without a U, r²SCAN can turn an insulating oxide or halide with moments into a metal.", "r²SCAN can give a metal moments that are too large, or that the real one lacks, and can choose the wrong order."], "caution": "Some of these results are doubtful; see the notes after them.", "structure": {"origin_choice": 2, "cell": {"a": 6.155, "c": 8.045}, "sites": [["Cu", "4a", 0, 0.75, 0.125], ["Rh", "8d", 0, 0, 0.5], ["O", "16h", 0, 0.0326, 0.2473]], "relaxed_in": "r²SCAN", "starting_structure": "a measured one from the Crystallography Open Database"}, "values": {"magnetic_order": "ferromagnetic", "kind_of_order_is_decided_in_this_method": true, "net_moment_μB_per_formula_unit": 1.0, "magnetisation_T": 0.15, "site_moments_μB": {"Cu": 0.43, "Rh": 0.13, "O": 0.07}, "spin_polarisation_at_fermi_level_percent": -94, "whole_band_gap_of_the_insulating_spin_eV": 1.45, "list_of_orders": [{"order": "parallel spins", "energy_meV_per_magnetic_atom": 0}, {"order": "spins opposed in 1/4 of the Cu–Cu pairs at 3.68 Å, half at 5.93 Å and 1/4 at 6.77 Å", "energy_meV_per_magnetic_atom": 10.1}, {"order": "spins opposed in half of the Cu–Cu pairs at 3.68 Å, all at 5.93 Å and half at 6.77 Å", "energy_meV_per_magnetic_atom": 11.4}, {"order": "spins opposed in 1/4 of the Cu–Cu pairs at 3.68 Å, half at 5.93 Å and 3/4 at 6.77 Å", "energy_meV_per_magnetic_atom": 13.4}, {"order": "spins opposed in all of the Cu–Cu pairs at 3.68 Å, none at 5.93 Å and all at 6.77 Å", "energy_meV_per_magnetic_atom": 30}]}, "measured": ["The measured magnetic order of its Cu atoms is antiferromagnetic, helical, k = (0, 0, 0.79), at 4 K, by neutron diffraction, on a powder (Ge et al., arXiv:1706.05881, 2017).", "The measured ordered moment of its Cu atoms is 0.56 μB, reduced by quantum fluctuations, at 4 K, by neutron diffraction, on a powder (Ge et al., arXiv:1706.05881, 2017).", "A real order can be non-collinear, or repeat over a longer distance than any of the few arrangements that are calculated.", "An ordered moment that is measured by neutrons includes the orbital part, and in an antiferromagnet is lowered by zero-point fluctuations of the spins, while a calculated one is the spin within a sphere.", "Measured: ordered moment 0.56 μB (tetragonally distorted spinel, powder, for Cu, 4 K, neutron scattering)."], "ground_state": {"method": "r²SCAN", "program": "dft", "energy_above_hull_meV_per_atom": 19}, "notes_on_the_results": {"notes": ["By their coarse meshes of k-points, the list's energies can be several meV off.", "The polarisation is averaged over about 0.1 eV, and is negative since it favours the minority spin.", "The crystal lies 19 meV per atom above another structure of this formula, one built by analogy with a form of NaRh₂O₄, in space group Pnma.", "This is the lowest state found from 17 collinear starts. The list's distances and energies, per Cu, are from rougher runs with fewer k-points, on the structure relaxed from parallel spins. With the two compared states relaxed and with the full k-points, the best other state of short period lies 11.0 meV per Cu higher. An order that turns over less often, as with two layers up and two down, lies closer to parallel spins, at +9.7 meV per Cu with the full k-points, but isn't counted as the best other state. The list leaves out further states, from +14.7 up.", "It is a half-metal, with its gap in the majority spin. The polarisation's average reaches an edge of that gap, so the polarisation isn't a half-metal's 100% in the other spin, and the crystal may only be near one."]}}